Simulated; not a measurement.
{"formula": "TiAu4In", "space_group": "Pmmm", "property": "electric field gradients and quadrupole couplings", "method": {"name": "r²SCAN", "program": "dft", "known_error": "These runs use the DFT code's usual PAW data, as the ground state did."}, "notes": ["The gradients are for atoms at rest. Vzz is the tensor's principal value of largest size. A coupling is the size of eQVzz/h, for the isotope's tabulated quadrupole moment Q (Stone, IAEA, INDC(NDS)-0833, 2021). A site's number counts its element's sites in the structure's order.", "Spin–orbit coupling is left out, which can move the gradients at and beside Au and In. In our tests it moved some heavy elements' by next to nothing, and Bi's in Bi₂Se₃ by over half.", "The gradients are those of the magnetic state, whose order, uneven filling of the orbitals or slight distortion can give a site a gradient or an asymmetry that the structure's symmetry forbids. Where it makes a site's atoms differ, the largest is given. An NQR line leaves out the hyperfine field of that order, which would split it.", "The remaining notes are on the crystal's structure and ground state.", "r²SCAN can give a metal moments that are too large, or that the real one lacks, and can choose the wrong order."], "caution": "Some of these results are doubtful; see the notes after them.", "structure": {"cell": {"a": 3.312, "b": 3.677, "c": 8.824}, "sites": [["Ti", "1a", 0, 0, 0], ["Au", "2q", 0, 0, 0.3262], ["Au", "2t", 0.5, 0.5, 0.1566], ["In", "1h", 0.5, 0.5, 0.5]], "relaxed_in": "r²SCAN", "starting_structure": "a calculated one from the Alexandria database"}, "values": {"sites": {"Ti": {"Vzz_1e21_V_per_m2": 0.92, "asymmetry": 0.78, "isotope": "49Ti", "quadrupole_coupling_size_MHz": 5.48, "highest_NQR_line_MHz": 1.1}, "Au1": {"Vzz_1e21_V_per_m2": -12.9, "asymmetry": 0.17, "Vzz_axis": "along c (along its bonds to Au and Ti)", "isotope": "197Au", "quadrupole_coupling_size_MHz": 171, "highest_NQR_line_MHz": 85.7}, "Au2": {"Vzz_1e21_V_per_m2": -8.26, "asymmetry": 0.01, "Vzz_axis": "along c (along its bonds to Au and In)", "isotope": "197Au", "quadrupole_coupling_size_MHz": 109, "highest_NQR_line_MHz": 54.6}, "In": {"Vzz_1e21_V_per_m2": 0.41, "asymmetry": 0.68, "isotope": "115In", "quadrupole_coupling_size_MHz": 7.68, "highest_NQR_line_MHz": 1.23}}}, "ground_state": {"method": "r²SCAN", "program": "dft", "energy_above_hull_meV_per_atom": 60, "magnetic_order": "ferromagnetic", "kind_of_order_is_decided_in_this_method": false}, "notes_on_the_results": {"notes": ["By Löwdin's projections in the DFT code, Au1's d orbitals hold 9.68 electrons, and dxy + dx²−y² − (dxz + dyz)/2 − dz² is +0.02, with z along the axis of Vzz; Au2's d orbitals hold 9.64 electrons, and dxy + dx²−y² − (dxz + dyz)/2 − dz² is +0.02, with z along the axis of Vzz. These counts move charge from anions to cations, so they compare only between sites with like neighbours, and to about 0.03 electron. A positive imbalance makes Vzz more positive, but uneven p orbitals, which aren't counted, often outweigh it.", "The gradient at Au1 and Au2 is less sure than the known error says. Those of linear gold(I) were 11 to 38% too small, and those of square-planar gold(III) up to 1.9 mm/s off, most of all where the measured one is near zero.", "At Ti and In, a coarser mesh of k-points may change the gradient by up to a quarter, or by 0.04 × 10²¹ V/m² where it is small.", "The remaining notes are on the crystal's structure and ground state.", "The magnetic order is undecided, since the lowest states are too close to rank with confidence."]}, "run_times": {"this_property": ["r²SCAN single point with electric field gradients (6 atoms, 3,724 k-points, spin-polarised): 48 s on 16 vCPUs (Intel Xeon).", "r²SCAN single point with electric field gradients on a coarser k-mesh as a check (6 atoms, 1,680 k-points, spin-polarised): 1.7 min on 4 vCPUs (Intel Xeon).", "r²SCAN single point (6 atoms, 864 k-points, spin-polarised): 57 s on 4 vCPUs (AMD EPYC).", "Together these used 23 vCPU-minutes."]}}